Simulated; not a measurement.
{"formula": "RbTbGeBr6", "space_group": "P312", "property": "relaxed structure and formation energy", "method": {"name": "r²SCAN+rVV10", "program": "our DFT code"}, "notes": ["A learned potential took the relaxation's first steps, and DFT finished it. No distortion of lower symmetry was looked for, except any that an order of spins or orbitals brings, so the crystal may be unstable against one.", "The hull is built from a list of measured and predicted phases of these elements, in the same method. Most of those were relaxed by a learned potential and then loosely by DFT, which in a few left the potential's cell as it was.", "Our list of phases has no other structure of this formula, so none was compared.", "Tb is calculated as trivalent, with its 4f electrons held in the core, so their moment and levels are left out. Its PAW file is pslibrary's, regenerated with an added f projector that was set by agreement with VASP.", "Holding 4f in the core leaves false steps in formation energy from one lanthanide to the next. The energy above the hull mostly cancels these steps. A frozen 4f shell overstates the lanthanides' contraction. In our r²SCAN tests against measured cells, insulators' volumes were typically 2% too large with Pr or Nd and 1 to 2% too small with Dy to Tm, against 0.5% too large with Y, La or Lu.", "The gap in r²SCAN+rVV10 is usually too narrow, but the 4f levels that are left out, above all Pr's and Tb's, can really lie inside a wide gap, and make the real one narrower still."], "structure": {"cell": {"a": 7.273, "c": 7.153}, "sites": [["Rb", "1a", 0, 0, 0], ["Tb", "1d", "1/3", "2/3", 0.5], ["Ge", "1f", "2/3", "1/3", 0.5], ["Br", "6l", -0.0006, 0.376, 0.2732]], "relaxed_in": "r²SCAN+rVV10", "before_relaxation": {"source": "a calculated one from the Alexandria database", "space_group": "P312", "cell": {"a": 7.364, "c": 7.635}, "sites": [["Rb", "1a", 0, 0, 0], ["Tb", "1d", "1/3", "2/3", 0.5], ["Ge", "1f", "2/3", "1/3", 0.5], ["Br", "6l", 0.0009, 0.3745, 0.2871]]}}, "values": {"formation_energy_eV_per_atom": -1.582, "energy_above_hull_meV_per_atom": 32, "band_gap_eV": 3.75, "gap_is_direct": true, "least_direct_gap_eV": 3.75, "density_g_per_cm3": 4.04, "volume_Å3_per_atom": 36.41, "magnetic_order_without_4f_moments": "none", "dimensions_of_bonding": 3, "is_polar": false, "nearest_neighbours_Å": {"Ge–Br": 2.8, "Tb–Br": 2.8, "Rb–Br": 3.36}, "neighbours": {"Rb": "6 Br at 3.36 Å [RbBr₆ octahedron]", "Tb": "6 Br at 2.80 Å [TbBr₆ octahedron, angles 83 to 99°]", "Ge": "6 Br at 2.80 Å [GeBr₆ octahedron, angles 83 to 99°]", "Br": "1 Ge at 2.80 Å, 1 Tb at 2.80 Å and 1 Rb at 3.36 Å"}, "lowest_mixture_of_other_formulas": [{"formula": "RbGe2Br5", "space_group": "Ima2", "share_of_atoms": 0.444, "formation_energy_eV_per_atom": -0.959, "structure_is_by_analogy": true}, {"formula": "TbBr3", "space_group": "Cmcm", "share_of_atoms": 0.333, "formation_energy_eV_per_atom": -2.144, "structure_is_by_analogy": true}, {"formula": "Rb2TbBr5", "space_group": "Pnma", "share_of_atoms": 0.222, "formation_energy_eV_per_atom": -2.128, "structure_is_by_analogy": true}], "energy_above_that_mixture_meV_per_atom": 32}, "notes_on_the_results": {"notes": ["Through its 6 Br, Tb shares edges with 3 Ge. Through its 6 Br, Ge shares edges with 3 Tb. That count leaves out Rb.", "The formation energy is relative to bcc Rb, hcp Tb (taken without spin, though weak 5d moments would lower that metal by about 20 meV per atom in r²SCAN with 4f frozen), diamond Ge and solid Br₂.", "No moments survive from a start with parallel spins.", "The band gap is direct, at a point near k = (0.67, −0.33, 0.25). Here k is in the reciprocal axes of the conventional cell."], "on_the_method": {"known_error": "On compounds with a large volume per atom in our tests, it missed measured formation enthalpies by 0.06 eV per atom and volumes by 1.7% on average. Its competing phases and elements may have used any of our builds. Put on one zero, their energies agreed within 0.13 meV per atom in nine of ten, but about one magnetic run in fifty ended in another state."}}, "run_times": {"relaxation_and_ground_state": ["The learned potential PET-OMat, first guess at the structure, which DFT may not use (9 atoms): 10 s on 4 vCPUs (AMD EPYC).", "Our DFT code, r²SCAN+rVV10 single point (9 atoms, 48 k-points, spin-polarised): 32 s on 4 vCPUs (Intel Xeon).", "Our DFT code, r²SCAN+rVV10 relaxation (9 atoms, 48 k-points, 8 steps): 27 s on 4 vCPUs (Intel Xeon).", "Our DFT code, r²SCAN+rVV10 relaxation (9 atoms, 150 k-points, 2 steps): 13 s on 16 vCPUs (Intel Xeon).", "Our DFT code, r²SCAN+rVV10 single point with band energies, 3 runs (9 atoms, 4×4×4 k-mesh): from 16 s (bands at 14 k-points) to 20 s (bands at 35 k-points) on 4 vCPUs (Intel Xeon), summing to 53 s.", "Together these used 12 vCPU-minutes."]}}